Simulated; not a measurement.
{"material": "Al(111) on YF₃(001) (β-YF₃ structure)", "family": "metal films on oxides and halides", "design": {"metal": "Al(111)", "substrate": "YF3(001)"}, "interface": "Al(111) on YF₃(001) (β-YF₃ structure)", "metal_structure": "fcc", "model": "A clean film on a clean face, at 0 K. It is strained to a common cell with at least six of its atoms to a layer, and never to a smaller one or a multiple of that, even where the two lattices match, so it usually meets the face at many different sites. The work of adhesion is the work to part them, or twice the metal's surface energy if that is less. The contact angle follows from it by the Young–Dupré equation.", "method": "r²SCAN+rVV10 with PAW at 450 eV, in the DFT code. The learned potential PET-MAD searched for the face's reconstruction and the film's placing, and DFT relaxed the lowest that it found, with the ceramic's lower half held and the film's outer layers rigid. There is no dipole correction. Each material's crystal and surface energy, and an insulator's band edges, were calculated once beforehand, and aren't among this design's timed runs.", "check_against_measurements": {"summary": "The work of adhesion was compared with published wetting, mostly read at second hand (Harding 1970, Ogino 1973, Li 1992, Gladkikh 2015, and others). Nearly all is of liquid drops, whose works were divided by 0.78, the median ratio of the liquids' measured tensions to the calculated surface energies. On 46 pairs, changes were 0.73 J/m² off, against 0.84 for predicting none, but changes of substrate alone were no better than predicting none, and Fe, Co and Ni on silica came out about 1 J/m² too low. So the least change is supported only for a change of metal. A single contact angle, fitted to all pairs, does better, at 0.60. Pairs that reacted in the laboratory were left out, though some are allowed here, such as Ti on MgO. The angle was not scored, and the height and the barrier are unchecked. Three pairs that were found later, on Y₂O₃ and BaTiO₃, were missed by 0.4 to 0.6 J/m², and leave those figures nearly as they are. Only 16 of the listed crystals were compared, so the rest are unchecked, as are films of Sb, Bi and compounds.", "properties": {"work of adhesion": {"bar": "missed, with an error in a change of 0.73 J/m² where at most 0.45 was allowed, and 73% of signs right where 80% were needed", "least_change_taken_as_resolved": "0.8 J/m²"}}, "failed": {"a work of adhesion's change between two substrates": "an error in a change of 0.68 J/m², against a bar of 0.45 and 0.60 for predicting no change"}}, "known_limit": "The work to part is the strained film's, while the metal's surface energy is the unstrained one. The contact angle, the cap on the work of adhesion and any interface energy therefore mix the two, and may be biased where the strain changes the film's area by over 5%, as it does in this cell. The size of that bias wasn't calculated.", "work_of_adhesion_J_per_m2": 0.57, "work_to_part_J_per_m2": 0.57, "work_to_part_before_sides_relax_J_per_m2": 1.06, "work_to_part_by_PET_MAD_J_per_m2": 0.6, "given_back_as_sides_relax_J_per_m2": {"film": 0.13, "ceramic": 0.36}, "contact_angle_degrees": 117, "metal_surface_energy_J_per_m2": 1.03, "ceramic_surface_energy_mean_of_both_faces_J_per_m2": 1.05, "first_layer_above_highest_ceramic_atom_angstrom": 2.19, "first_layer_to_nearest_ceramic_atom": {"Al–F": {"least_angstrom": 1.83, "mean_angstrom": 3.01, "film_atoms": 20, "film_atoms_near_the_least": 5, "near_means_within_angstrom": 0.35}, "Al–Y": {"least_angstrom": 3.17, "mean_angstrom": 3.68, "film_atoms": 20, "film_atoms_near_the_least": 4, "near_means_within_angstrom": 0.35}}, "in_the_top_angstrom_of_a_cell_of_the_bare_face": "3 F and 1 Y", "area_angstrom2": 130.6, "film_principal_strains": [0.0138, -0.0656], "angle_as_laid_between_film_shortest_in_plane_bond_and_face_shortest_repeat_degrees": 15.0, "k_mesh": [3, 2, 1], "electron_barrier_with_HSE06_edges_eV": 3.35, "ceramic_HSE06_gap_on_its_mesh_eV": 10.32, "barrier_range_over_the_middle_atoms_eV": 1.12, "barrier_definition": "The bulk's HSE06 conduction edge, lined up on the electrostatic potential at the slab's middle atoms, less the slab's r²SCAN+rVV10 Fermi level. The range is the span of those atoms' line-ups. That span is between single sites of a thin, relaxed slab, and isn't the mean's error. In 173 test designs the innermost atoms alone moved the mean by at most about 0.25 eV.", "bulk_HSE06_and_r2SCAN_edges_seconds_on_16_CPUs": 31, "crystals": ["YF₃ is indexed in Pnma, with a = 6.364 Å, b = 6.838 Å, c = 4.347 Å, as DFT relaxed it. It started from the Crystallography Open Database's entry 4124705, which PET-MAD relaxed first."], "structure_relaxed_by_PET_MAD": {"cell_angstrom": [[6.364, 6.838, 0.0], [-12.729, 6.838, 0.0], [0.0, 0.0, 28.735]], "elements": ["F", "F", "F", "F", "F", "F", "F", "F", "F", "Y", "Y", "Y", "Y", "Y", "Y", "F", "F", "F", "F", "F", "F", "F", "F", "F", "F", "F", "F", "F", "F", "F", "F", "F", "F", "Y", "Y", "Y", "Y", "Y", "Y", "F", "F", "F", "F", "F", "F", "F", "F", "F", "F", "F", "F", "F", "F", "F", "F", "F", "F", "Y", "Y", "Y", "Y", "Y", "Y", "F", "F", "F", "F", "F", "F", "F", "F", "F", "F", "F", "F", "F", "F", "F", "F", "F", "F", "Y", "Y", "Y", "Y", "Y", "Y", "F", "F", "F", "F", "F", "F", "F", "F", "F", "Al", "Al", "Al", "Al", "Al", "Al", "Al", "Al", "Al", "Al", "Al", "Al", "Al", "Al", "Al", "Al", "Al", "Al", "Al", "Al", "Al", "Al", "Al", "Al", "Al", "Al", "Al", "Al", "Al", "Al", "Al", "Al", "Al", "Al", "Al", "Al", "Al", "Al", "Al", "Al", "Al", "Al", "Al", "Al", "Al", "Al", "Al", "Al", "Al", "Al", "Al", "Al", "Al", "Al", "Al", "Al", "Al", "Al", "Al", "Al", "Al", "Al", "Al", "Al", "Al", "Al", "Al", "Al", "Al", "Al", "Al", "Al", "Al", "Al", "Al", "Al", "Al", "Al", "Al", "Al"], "positions_angstrom": [[-3.843, 10.023, 5.501], [2.521, 3.184, 5.501], [-3.843, 3.184, 5.501], [-3.842, 7.071, 5.5], [-10.207, 7.071, 5.5], [2.522, 7.071, 5.5], [-6.093, 11.967, 6.167], [0.271, 5.128, 6.167], [-6.093, 5.128, 6.167], [-2.383, 8.547, 6.3], [-8.748, 8.547, 6.3], [-2.383, 1.709, 6.3], [-3.988, 11.966, 6.665], [2.376, 5.128, 6.665], [-3.988, 5.128, 6.665], [-0.283, 8.548, 6.825], [-6.647, 8.548, 6.825], [-0.283, 1.709, 6.825], [-2.026, 10.697, 6.897], [-8.39, 10.697, 6.897], [-2.026, 3.858, 6.897], [-8.39, 6.398, 6.897], [4.338, 6.398, 6.897], [-2.026, 6.398, 6.897], [-5.208, 10.618, 8.04], [1.156, 3.779, 8.04], [-5.208, 3.779, 8.04], [-11.573, 6.478, 8.039], [1.156, 6.478, 8.039], [-5.208, 6.478, 8.039], [-3.347, 8.548, 8.199], [-9.711, 8.548, 8.199], [3.018, 8.548, 8.199], [-7.102, 5.129, 8.245], [-7.102, 11.967, 8.245], [-0.738, 5.129, 8.245], [-5.532, 8.548, 8.853], [0.832, 1.71, 8.853], [0.832, 8.548, 8.853], [-9.408, 5.129, 8.955], [3.321, 5.129, 8.955], [-3.043, 5.129, 8.955], [-1.056, 9.826, 9.094], [-7.421, 9.826, 9.094], [-1.056, 2.987, 9.094], [-1.056, 7.271, 9.094], [-7.421, 7.271, 9.094], [5.308, 7.271, 9.094], [-4.195, 9.824, 10.268], [2.138, 2.98, 10.299], [-4.218, 2.989, 10.281], [-4.2, 7.263, 10.261], [-10.61, 7.28, 10.294], [2.154, 7.272, 10.29], [-6.147, 11.94, 10.424], [0.207, 5.15, 10.466], [-6.167, 5.149, 10.444], [-2.334, 8.549, 10.553], [-8.693, 8.547, 10.505], [-2.339, 1.702, 10.535], [-3.974, 11.968, 10.981], [2.479, 5.126, 11.07], [-3.953, 5.116, 10.963], [-0.143, 8.582, 11.198], [-6.462, 8.516, 11.141], [-0.177, 1.728, 11.248], [-2.089, 10.701, 11.429], [-8.37, 10.644, 11.231], [-2.096, 3.839, 11.466], [-8.46, 6.412, 11.315], [4.372, 6.448, 11.3], [-2.114, 6.385, 11.388], [-5.066, 10.726, 12.552], [1.158, 3.856, 12.538], [-5.196, 3.868, 12.566], [-11.601, 6.389, 12.547], [1.249, 6.395, 12.554], [-5.039, 6.351, 12.548], [-3.329, 8.552, 12.552], [-9.682, 8.54, 12.546], [3.009, 8.536, 12.569], [-7.077, 5.226, 12.606], [-7.148, 11.883, 12.634], [-0.687, 5.188, 12.649], [-5.422, 8.554, 13.118], [1.002, 1.694, 13.112], [0.934, 8.537, 13.14], [-9.235, 5.366, 13.572], [3.486, 5.067, 13.182], [-2.628, 5.063, 13.806], [-0.946, 10.094, 13.813], [-7.14, 9.896, 13.578], [-0.741, 3.056, 13.87], [-0.817, 7.22, 13.548], [-7.125, 7.173, 13.558], [5.411, 7.097, 13.812], [1.252, 11.106, 16.315], [0.65, 8.358, 16.339], [-0.76, 12.996, 16.312], [-1.214, 10.26, 15.67], [4.406, 14.498, 16.294], [3.702, 11.877, 15.624], [-3.191, 12.399, 15.348], [-3.802, 9.779, 16.159], [1.813, 13.86, 16.198], [-5.101, 14.511, 16.217], [-5.684, 11.837, 16.247], [-0.011, 15.899, 16.325], [-7.016, 16.641, 15.791], [-7.649, 13.851, 15.661], [-1.895, 17.978, 16.247], [-2.54, 15.139, 16.196], [-9.512, 15.921, 16.227], [-10.196, 13.183, 16.182], [-4.441, 17.253, 16.183], [-6.422, 19.273, 16.293], [2.326, 12.304, 18.572], [1.69, 9.56, 18.592], [0.403, 14.353, 18.6], [-0.237, 11.601, 18.613], [-0.882, 8.902, 18.6], [4.855, 12.97, 18.598], [-2.157, 13.668, 18.59], [-2.766, 10.96, 18.491], [2.939, 15.048, 18.541], [-4.056, 15.714, 18.514], [-4.683, 12.985, 18.556], [-5.306, 10.264, 18.572], [-5.963, 17.748, 18.537], [-6.612, 15.048, 18.522], [-7.236, 12.328, 18.576], [-1.512, 16.415, 18.613], [-8.495, 17.103, 18.534], [-9.13, 14.351, 18.527], [-3.418, 18.464, 18.567], [-11.682, 13.66, 18.611], [3.345, 13.498, 20.932], [2.709, 10.762, 20.932], [1.436, 15.549, 20.932], [0.799, 12.814, 20.932], [0.163, 10.079, 20.932], [-0.473, 7.343, 20.932], [-1.11, 14.866, 20.932], [-1.746, 12.13, 20.932], [-2.383, 9.395, 20.932], [-3.019, 16.917, 20.932], [-3.656, 14.182, 20.932], [-4.292, 11.446, 20.932], [-4.928, 18.969, 20.932], [-5.565, 16.233, 20.932], [-6.201, 13.498, 20.932], [-6.838, 10.762, 20.932], [-7.474, 18.285, 20.932], [-8.111, 15.549, 20.932], [-8.747, 12.814, 20.932], [-10.656, 14.866, 20.932], [1.224, 11.218, 23.235], [0.587, 8.483, 23.235], [-0.686, 13.27, 23.235], [-1.322, 10.534, 23.235], [4.406, 14.638, 23.235], [3.77, 11.902, 23.235], [-3.231, 12.586, 23.235], [-3.868, 9.851, 23.235], [1.86, 13.954, 23.235], [-5.141, 14.638, 23.235], [-5.777, 11.902, 23.235], [-0.049, 16.005, 23.235], [-7.05, 16.689, 23.235], [-7.686, 13.954, 23.235], [-1.958, 18.057, 23.235], [-2.595, 15.321, 23.235], [-9.596, 16.005, 23.235], [-10.232, 13.27, 23.235], [-4.504, 17.373, 23.235], [-6.414, 19.424, 23.235]]}, "structure_relaxed_by_DFT": {"cell_angstrom": [[6.364, 6.838, 0.0], [-12.729, 6.838, 0.0], [0.0, 0.0, 28.735]], "elements": ["F", "F", "F", "F", "F", "F", "F", "F", "F", "Y", "Y", "Y", "Y", "Y", "Y", "F", "F", "F", "F", "F", "F", "F", "F", "F", "F", "F", "F", "F", "F", "F", "F", "F", "F", "Y", "Y", "Y", "Y", "Y", "Y", "F", "F", "F", "F", "F", "F", "F", "F", "F", "F", "F", "F", "F", "F", "F", "F", "F", "F", "Y", "Y", "Y", "Y", "Y", "Y", "F", "F", "F", "F", "F", "F", "F", "F", "F", "F", "F", "F", "F", "F", "F", "F", "F", "F", "Y", "Y", "Y", "Y", "Y", "Y", "F", "F", "F", "F", "F", "F", "F", "F", "F", "Al", "Al", "Al", "Al", "Al", "Al", "Al", "Al", "Al", "Al", "Al", "Al", "Al", "Al", "Al", "Al", "Al", "Al", "Al", "Al", "Al", "Al", "Al", "Al", "Al", "Al", "Al", "Al", "Al", "Al", "Al", "Al", "Al", "Al", "Al", "Al", "Al", "Al", "Al", "Al", "Al", "Al", "Al", "Al", "Al", "Al", "Al", "Al", "Al", "Al", "Al", "Al", "Al", "Al", "Al", "Al", "Al", "Al", "Al", "Al", "Al", "Al", "Al", "Al", "Al", "Al", "Al", "Al", "Al", "Al", "Al", "Al", "Al", "Al", "Al", "Al", "Al", "Al", "Al", "Al"], "positions_angstrom": [[-3.843, 10.023, 5.501], [2.521, 3.184, 5.501], [-3.843, 3.184, 5.501], [-3.842, 7.071, 5.5], [-10.207, 7.071, 5.5], [2.522, 7.071, 5.5], [-6.093, 11.967, 6.167], [0.271, 5.128, 6.167], [-6.093, 5.128, 6.167], [-2.383, 8.547, 6.3], [-8.748, 8.547, 6.3], [-2.383, 1.709, 6.3], [-3.988, 11.966, 6.665], [2.376, 5.128, 6.665], [-3.988, 5.128, 6.665], [-0.283, 8.548, 6.825], [-6.647, 8.548, 6.825], [-0.283, 1.709, 6.825], [-2.026, 10.697, 6.897], [-8.39, 10.697, 6.897], [-2.026, 3.858, 6.897], [-8.39, 6.398, 6.897], [4.338, 6.398, 6.897], [-2.026, 6.398, 6.897], [-5.208, 10.618, 8.04], [1.156, 3.779, 8.04], [-5.208, 3.779, 8.04], [-11.573, 6.478, 8.039], [1.156, 6.478, 8.039], [-5.208, 6.478, 8.039], [-3.347, 8.548, 8.199], [-9.711, 8.548, 8.199], [3.018, 8.548, 8.199], [-7.102, 5.129, 8.245], [-7.102, 11.967, 8.245], [-0.738, 5.129, 8.245], [-5.532, 8.548, 8.853], [0.832, 1.71, 8.853], [0.832, 8.548, 8.853], [-9.408, 5.129, 8.955], [3.321, 5.129, 8.955], [-3.043, 5.129, 8.955], [-1.056, 9.826, 9.094], [-7.421, 9.826, 9.094], [-1.056, 2.987, 9.094], [-1.056, 7.271, 9.094], [-7.421, 7.271, 9.094], [5.308, 7.271, 9.094], [-4.174, 9.836, 10.236], [2.144, 2.981, 10.26], [-4.199, 2.998, 10.239], [-4.192, 7.257, 10.229], [-10.594, 7.277, 10.26], [2.158, 7.269, 10.253], [-6.128, 11.944, 10.37], [0.202, 5.154, 10.409], [-6.158, 5.146, 10.398], [-2.33, 8.546, 10.568], [-8.683, 8.552, 10.53], [-2.339, 1.703, 10.551], [-3.963, 11.974, 11.021], [2.466, 5.126, 11.078], [-3.954, 5.114, 10.987], [-0.116, 8.596, 11.143], [-6.429, 8.528, 11.078], [-0.171, 1.726, 11.216], [-2.075, 10.693, 11.412], [-8.379, 10.673, 11.181], [-2.094, 3.836, 11.454], [-8.449, 6.397, 11.269], [4.366, 6.45, 11.28], [-2.122, 6.367, 11.348], [-5.096, 10.729, 12.509], [1.132, 3.847, 12.471], [-5.203, 3.862, 12.5], [-11.63, 6.405, 12.481], [1.231, 6.402, 12.516], [-5.057, 6.354, 12.511], [-3.373, 8.552, 12.489], [-9.722, 8.549, 12.488], [2.969, 8.54, 12.505], [-7.08, 5.219, 12.618], [-7.165, 11.893, 12.639], [-0.694, 5.192, 12.66], [-5.454, 8.561, 13.126], [0.976, 1.695, 13.133], [0.907, 8.546, 13.161], [-9.277, 5.361, 13.471], [3.449, 5.062, 13.122], [-2.632, 5.072, 13.779], [-0.927, 10.1, 13.8], [-7.216, 9.863, 13.401], [-0.729, 3.054, 13.866], [-0.874, 7.276, 13.391], [-7.189, 7.218, 13.398], [5.394, 7.092, 13.785], [1.271, 11.076, 16.242], [0.655, 8.345, 16.314], [-0.737, 13.034, 16.215], [-1.22, 10.295, 15.692], [4.419, 14.504, 16.226], [3.732, 11.868, 15.612], [-3.19, 12.408, 15.276], [-3.801, 9.745, 16.11], [1.84, 13.843, 16.163], [-5.072, 14.489, 16.189], [-5.661, 11.797, 16.167], [0.0, 15.887, 16.3], [-7.009, 16.637, 15.824], [-7.622, 13.858, 15.662], [-1.88, 17.983, 16.194], [-2.54, 15.166, 16.15], [-9.531, 15.891, 16.144], [-10.171, 13.162, 16.151], [-4.427, 17.238, 16.186], [-6.395, 19.287, 16.221], [2.325, 12.311, 18.512], [1.696, 9.563, 18.547], [0.406, 14.34, 18.561], [-0.234, 11.603, 18.532], [-0.885, 8.916, 18.542], [4.858, 12.978, 18.536], [-2.157, 13.668, 18.526], [-2.767, 10.974, 18.403], [2.936, 15.054, 18.502], [-4.053, 15.707, 18.496], [-4.679, 12.984, 18.515], [-5.301, 10.263, 18.536], [-5.959, 17.746, 18.5], [-6.62, 15.058, 18.459], [-7.23, 12.345, 18.492], [-1.507, 16.422, 18.57], [-8.499, 17.128, 18.439], [-9.138, 14.355, 18.496], [-3.415, 18.458, 18.533], [-11.68, 13.646, 18.567], [3.353, 13.487, 20.883], [2.717, 10.752, 20.883], [1.444, 15.538, 20.883], [0.808, 12.803, 20.883], [0.171, 10.068, 20.883], [-0.465, 7.332, 20.883], [-1.102, 14.855, 20.883], [-1.738, 12.119, 20.883], [-2.375, 9.384, 20.883], [-3.011, 16.906, 20.883], [-3.647, 14.171, 20.883], [-4.284, 11.435, 20.883], [-4.92, 18.958, 20.883], [-5.557, 16.222, 20.883], [-6.193, 13.487, 20.883], [-6.83, 10.752, 20.883], [-7.466, 18.274, 20.883], [-8.102, 15.538, 20.883], [-8.739, 12.803, 20.883], [-10.648, 14.855, 20.883], [1.232, 11.208, 23.186], [0.596, 8.472, 23.186], [-0.677, 13.259, 23.186], [-1.314, 10.524, 23.186], [4.414, 14.627, 23.186], [3.778, 11.891, 23.186], [-3.223, 12.575, 23.186], [-3.86, 9.84, 23.186], [1.868, 13.943, 23.186], [-5.132, 14.627, 23.186], [-5.769, 11.891, 23.186], [-0.041, 15.994, 23.186], [-7.042, 16.678, 23.186], [-7.678, 13.943, 23.186], [-1.95, 18.046, 23.186], [-2.587, 15.31, 23.186], [-9.588, 15.994, 23.186], [-10.224, 13.259, 23.186], [-4.496, 17.362, 23.186], [-6.405, 19.414, 23.186]]}, "run_times": ["search of a film's placings with PET-MAD (176 atoms): 177 s on 16 vCPUs (AMD EPYC).", "r²SCAN+rVV10 relaxation of a slab, 5 runs (80 to 176 atoms): 35 to 740 s each on 16 vCPUs (AMD EPYC).", "r²SCAN+rVV10 levels of a slab (176 atoms): 130 s on 16 vCPUs (AMD EPYC)."]}